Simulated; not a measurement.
{"formula": "AgHgSbSe2", "space_group": "P2_1/m", "property": "infrared spectrum", "method": {"name": "r²SCAN+rVV10, from the harmonic vibrations at Γ and the Born charges, with the response to a field in r²SCAN", "program": "dft", "known_error": "In our tests of r²SCAN on 200 measured infrared and Raman lines of 41 crystals, half of the frequencies were within 1.6% and nine in ten within 7%, soft ones worst, but no intensity was compared with a measurement."}, "notes": ["By symmetry, the optical modes are 10Ag + 5Bg, seen in Raman spectra alone; and 4Au + 8Bu, seen in infrared spectra alone.", "Only a few kinds of bond are examined in naming a mode's motion, so it may also stretch others.", "The lines are at their harmonic, transverse frequencies, and a negative one is imaginary. Stability away from Γ wasn't calculated. Intensities are areas, averaged over directions and for a mole of the formula as it's written. A relative one has the largest as 100, and is null where symmetry forbids the line. Brackets give the direction of the field that is absorbed. Only the main shares of the kinetic energy are given.", "The values leave out spin–orbit coupling.", "The remaining notes are on the crystal's structure and ground state.", "r²SCAN+rVV10 puts Cu's and Ag's filled d levels too high, so such a compound's gap is typically 0.6 to 1.1 eV too narrow, and can close."], "caution": "Some of these results are doubtful; see the notes after them.", "values": {"infrared_active_lines": 12, "strongest_line_cm-1": null}, "structure": {"cell": {"a": 5.651, "b": 5.695, "c": 8.904, "beta": 97.4}, "sites": [["Ag", "2e", 0.074, 0.25, 0.1286], ["Hg", "2e", 0.5443, 0.25, 0.0712], ["Sb", "2e", 0.2049, 0.25, 0.6331], ["Se", "2e", 0.8761, 0.25, 0.3958], ["Se", "2e", 0.9081, 0.25, 0.8275]], "relaxed_in": "r²SCAN+rVV10", "starting_structure": "a calculated one from the Alexandria database"}, "ground_state": {"method": "r²SCAN+rVV10", "program": "dft", "energy_above_hull_meV_per_atom": 128, "magnetic_order": "none"}, "notes_on_the_results": {"notes": ["In r²SCAN+rVV10 the gap is only 0.28 eV, under the 0.3 eV that we ask of an infrared spectrum. So the spectrum's numbers are only as calculated, and the instability is unsure too. None but the number of lines counts as a value.", "The mode at 66i cm⁻¹ would give the strongest line if its frequency were real.", "The Born charges, as means over directions and each element's atoms, are 1.64 for Ag, 0.28 for Hg, 4.23 for Sb and −3.07 for Se. A line's dipole needn't follow from the mean Born charges, since their principal values run from 0.88 to 2.48 for Ag, from −0.05 to 0.69 for Hg, from 1.09 to 8.45 for Sb and from −8.43 to 0.06 for Se.", "An imaginary frequency means that in r²SCAN+rVV10 the crystal would distort along that vibration. Moving the atoms along the vibration at 66i cm⁻¹ would lower the space group to P2_1.", "The remaining notes are on the crystal's structure and ground state.", "Started from a learned potential's guess instead, DFT relaxes the crystal into another form, with space group P2_1/m and 24.63 Å³ per atom, which is 86 meV per atom lower, and which the energy above the hull doesn't count."]}, "run_times": {"this_property": ["r²SCAN+rVV10 finite-difference Γ-point phonons with their ground state (10 atoms, 140 k-points): 1.9 min on 16 vCPUs (AMD EPYC).", "r²SCAN DFPT permittivity and Born charges with their ground state (10 atoms, 140 k-points, further k-points of its own for the field's response): 13 min on 4 vCPUs (Intel Xeon Platinum 8124M).", "Together these used 84 vCPU-minutes."]}}